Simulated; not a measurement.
{"formula": "CaAl2SiN4", "space_group": "Pmn2_1", "property": "refractive index and optical absorption", "method": {"name": "r²SCAN by independent particles, moved to HSE06's gap, without excitons, local fields, phonons or spin–orbit coupling", "program": "dft", "known_error": "In our tests on 54 crystals with direct gaps over 1.2 eV, it missed the refractive index measured below the gap by 3% on average, while Abbe numbers were about a quarter too high, and absorption near the edge was often only half the measured."}, "notes": ["The remaining notes are on the crystal's structure and ground state.", "The gap in r²SCAN is typically 20 to 30% too narrow, by our tests."], "values": {"refractive_index_at_long_wavelengths": 2.05, "electronic_permittivity": 4.19, "refractive_index_at_589_nm": 2.09, "refractive_index_at_589_nm_by_polarisation": {"along a": 2.1, "along b": 2.09, "along c": 2.07}, "birefringence_at_long_wavelengths": 0.03, "birefringence_at_589_nm": 0.034, "abbe_number": 36, "onset_of_direct_absorption_at_1_per_μm_eV": 5.15, "onset_above_band_gap_eV": 0.61, "onset_of_direct_absorption_at_10_per_μm_eV": 5.54, "direct_absorption_at_589_nm_per_μm": 0, "efficiency_of_an_ideal_solar_cell_0.5_μm_thick_by_direct_absorption_percent": 0.0}, "structure": {"cell": {"a": 6.695, "b": 5.359, "c": 5.097}, "sites": [["Ca", "2a", 0, 0.17, 0], ["Al", "4b", 0.2487, 0.3364, 0.4801], ["Si", "2a", 0, 0.8059, 0.4777], ["N", "2a", 0, 0.1369, 0.5259], ["N", "2a", 0, 0.7546, 0.1369], ["N", "4b", 0.2034, 0.656, 0.6167]], "relaxed_in": "r²SCAN", "starting_structure": "a calculated one from the Alexandria database"}, "ground_state": {"method": "r²SCAN", "program": "dft", "energy_above_hull_meV_per_atom": 91, "magnetic_order": "none"}, "notes_on_the_results": {"notes": ["Every transition is moved up by 0.79 eV, which makes the least direct gap 4.65 eV, as in HSE06. The band gap in HSE06 is 4.54 eV, and without phonons nothing is absorbed between the two.", "The transition across r²SCAN's least direct gap, at Γ, is forbidden or nearly so: its Kane energy 2|p|²/m is under 0.01 eV. The first transition at that point whose mean Kane energy is 1 eV or more lies 0.49 eV higher.", "Direct absorption that is under 1 per μm, but can still matter in a thick piece, begins at the least direct gap of 4.65 eV.", "The polarisations' onsets lie close together: their spread, from where one reaches 1 per μm to where all do, is 0.07 eV.", "Up to 12 eV, the mean ε₂, smoothed by 0.1 eV, has a peak of 6.1 at 8.0 eV.", "The onsets share the error of HSE06's gap. In our tests on crystals other than halides to which it gave 4 to 6 eV, HSE06 missed 14 measured band gaps by 0.4 eV on average, nearly always too narrow, and 28 edges of absorption by as much, either way."]}, "run_times": {"this_property": ["HSE06 single point with band energies (16 atoms, 36 k-points, bands at 7 k-points): 16 s on 16 vCPUs (Intel Xeon).", "r²SCAN single point with independent-particle optics (16 atoms, 96 k-points, 48-point k-mesh for the optics, 93 bands, k·p interpolation between the k-points): 54 s on 4 vCPUs (AMD EPYC).", "r²SCAN single point with independent-particle optics (16 atoms, 96 k-points, 1 k-point for the optics, 36 empty bands): 18 s on 4 vCPUs (AMD EPYC).", "Together these used 9.1 vCPU-minutes."]}}